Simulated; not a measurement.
{"formula": "Zn2TeSe", "space_group": "I-42d", "property": "point defect", "of": {"defect": "Te vacancy"}, "method": {"name": "r²SCAN+rVV10 supercell at one k-point, searched from several starting structures in PBEsol, corrected for its size, and set against HSE06's band edges", "program": "VASP 6.6.1, with our DFT code for the band edges and the permittivity, and pydefect 0.10.1 for the correction", "known_error": "Seven anion vacancies' levels were 0.6 eV from measured ones on average; formation energies were 0.5 eV off for Schottky and Frenkel pairs, nearly all in halides, and a like calculation of neutral oxygen vacancies was 0.8 eV off."}, "notes": ["Charges from +2 to −2 were calculated, in a supercell of 48 atoms whose images lie 11.0 Å apart. There, at one mean-value k-point, away from Γ, VASP relaxed 14 defect structures with PBEsol, and then, with r²SCAN+rVV10, the best at each charge that the defect held. A relaxation stops, often at its first step in the second functional, once it is predicted to gain under 4 meV more in the first or 8 meV in the second, and that gain is counted. One that runs out of steps may have up to 50 meV left. The size correction (after Kumagai and Oba) uses a static permittivity of 10.0.", "Only the nearest neighbours are listed, so longer bonds may be left out.", "The remaining notes are on the crystal's structure and ground state.", "The gap in r²SCAN+rVV10 is typically 20 to 30% too narrow, by our tests.", "With spin–orbit coupling a gap in r²SCAN+rVV10 is usually too narrow, so it needn't be nearer the real one than the gap without."], "values": {"host_band_gap_eV": 2.28, "stable_charges": [2, 0, -2], "transition_levels": [{"charges": "+2/0", "above_valence_band_eV": 1.0, "below_conduction_band_eV": 1.28}, {"charges": "0/-2", "above_valence_band_eV": 1.69, "below_conduction_band_eV": 0.59}], "formation_energy_with_fermi_level_at_valence_band_top_eV": {"+2": 0.34, "+1": 1.8, "0": 2.34, "-1": 4.25, "-2": 5.72}, "formation_energy_with_fermi_level_in_mid_gap_eV": 2.34, "growth_for_these_energies": {"favours_the_defect": "most", "chemical_potentials_from_elements_at_0_K_eV": {"Te": -1.07}, "in_equilibrium_with": ["the phases into which the crystal would decompose, in its place", "elemental Zn", "solid ZnTe from the Materials Project"]}, "opposite_growth": {"chemical_potentials_from_elements_at_0_K_eV": {"Te": 0.0}, "in_equilibrium_with": ["the phases into which the crystal would decompose, in its place", "elemental Te"], "adds_to_formation_energy_eV": 1.07}, "capture_of_a_carrier": {"charge_before": 1, "captures": "hole", "zero_phonon_line_eV": 1.47, "relaxation_energy_eV": 0.99, "mean_phonon_energy_meV": 13, "huang_rhys_factor": 75.8, "classical_barrier_to_nonradiative_capture_eV": 0.06, "emission_peak_if_radiative_eV": null, "emission_width_at_300_K_eV": null}}, "structure": {"cell": {"a": 5.861, "c": 11.712}, "sites": [["Zn", "8d", 0.274, 0.25, 0.125], ["Te", "4a", 0, 0, 0], ["Se", "4b", 0, 0, 0.5]], "relaxed_in": "r²SCAN+rVV10", "starting_structure": "a calculated one from the Alexandria database"}, "ground_state": {"method": "r²SCAN+rVV10", "program": "our DFT code", "energy_above_hull_meV_per_atom": 14, "magnetic_order": "none"}, "notes_on_the_results": {"notes": ["Aligned by the mean electrostatic potential, HSE06's valence-band top lies 0.28 eV below r²SCAN+rVV10's, and its conduction-band bottom 0.24 eV above r²SCAN+rVV10's, whose gap is 1.77 eV with the supercell's settings. These values leave out spin–orbit coupling, which narrows the ground state's gap by 0.19 eV. Unless it is said below, a deep level stays put while those edges move, so its depth changes by that edge's shift.", "The level (+2/0) takes more than one electron at once (negative U), and there the charge +1 lies 0.47 eV higher. The level (0/−2) takes more than one electron at once (negative U), and there the charge −1 lies 0.22 eV higher.", "At a charge of +2, its 4 nearest Zn (at first 2.62 Å away) move about 0.55 Å outwards. At a charge of 0, one Zn atom nearby moves 1.1 Å towards the site, and then has 1 Zn at 2.47 Å, 1 Se at 2.57 Å and 1 Te at 2.73 Å, while one other Zn atom moves 0.7 Å towards the site. At a charge of −2, one Zn atom nearby moves 1.4 Å, and then has 1 Zn at 2.41 Å, 1 Se at 2.60 Å and 1 Te at 2.73 Å, while one other Zn atom moves 1.4 Å towards the site.", "These energies put the crystal 14 meV per atom above its competing phases of other formulas, which is within the functional's error, so it is taken as level with them, which narrows the chemical potentials' range or fixes them.", "At a charge of +1 the defect can capture a hole from the valence-band top, which frees 1.47 eV. The atoms then move, by 7.8 amu^½ Å in mass-weighted distance, and give 0.99 eV to phonons, so the emission peaks at 0.48 eV. Of that relaxation, 0.12 eV is the correction for the cell's size, mostly for the ions' polarisation beyond it. The motion and its forces are only those within the cell. By the forces that set off that motion, the phonons' mean energy is 13 meV, and so the Huang–Rhys factor is 76. That makes the band 0.27 eV wide at half its height in the cold, and 0.54 eV at 300 K. The two states' parabolas cross 0.06 eV up, which is the classical barrier to capture without light. Any error in HSE06's gap passes into these energies. This capture is at the level (+2/+1), 1.47 eV above the valence-band top and 0.81 eV below the conduction-band bottom. That isn't among the levels above, since the state at a charge of +1 misses being stable by 0.47 eV where it comes nearest. In that state, with one unpaired electron and 40% of the atoms' spin on one Zn, its 4 nearest Zn (at first 2.62 Å away) move by up to 0.3 Å outwards and 0.3 Å inwards. Stiff modes rule the phonons' mean energy, so the Huang–Rhys factor is a lower bound. By these energies so much of what the capture frees goes to phonons that it would hardly give light, so its peak and width are only for information. In our tests in GaN, this method's emission peaks were 0.15 to 0.9 eV too low.", "The remaining notes are on the crystal's structure and ground state.", "An estimate puts this formula's other structure higher. It rests on a stored DFT result in our DFT code's r²SCAN, shifted by a fit to the scale of our DFT code's r²SCAN+rVV10. Only the shift depends on a structure that a learned potential relaxed."]}, "run_times": {"this_property": ["Our DFT code, r²SCAN single point, 2 runs (8 atoms): 8 s (75 k-points) and 12 s (200 k-points) on 4 vCPUs (AMD EPYC).", "Our DFT code, r²SCAN single point with band energies, 3 runs (8 atoms): from 9 s (75 k-points, bands at 13 k-points) to 35 s (75 k-points, bands at 49 k-points) on 4 vCPUs, summing to 61 s.", "Our DFT code, HSE06 single point with band energies (8 atoms, 75 k-points, bands at 1 k-point): 37 s on 16 vCPUs (AMD EPYC).", "Our DFT code, r²SCAN DFPT Γ-point phonons, permittivity and Born charges with their ground state (8 atoms, 75 k-points, 7×7×7 k-mesh for the density and further k-points of its own for the field's response): 44 s on 16 vCPUs (AMD EPYC).", "pydefect, finite-size charge corrections, 17 runs: 2 to 3 s each on 4 vCPUs, summing to 40 s.", "Its runs, timed or not, include those on the perfect crystal, and any on an element, but not those behind its hull of competing phases."]}}